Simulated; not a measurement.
{"formula": "C16H13N3", "space_group": "P-1", "property": "spin–orbit splittings at the band edges", "method": {"name": "r²SCAN with spin–orbit coupling", "program": "dft", "known_error": "In our tests on 11 semiconductors with no atom heavier than tellurium, r²SCAN's split-off energies were typically 5% under the measured ones (in Carrier and Wei, arXiv:cond-mat/0403409), while its gaps are usually too narrow, and its spin splittings have had only one test against measurement (Sakano et al., arXiv:1205.3005)."}, "notes": ["The bands, and so the gap, were made self-consistent with spin–orbit coupling, with no atom moved.", "The crystal has an inversion, which with time reversal keeps every level twofold, so no band's spins are split.", "Coordinates of k are in the reciprocal axes of the conventional cell.", "The remaining notes are on the crystal's structure and ground state.", "In a crystal of molecules, the gap in r²SCAN+rVV10 was typically 35 to 45% narrower than by G₀W₀ in our tests."], "values": {"r²SCAN_gap_without_the_coupling_eV": 2.11, "r²SCAN_gap_with_the_coupling_eV": 2.11, "valence_top_at": "near k = (0.21, −0.13, 0.38)", "conduction_bottom_at": "near k = (0.04, −0.42, 0.25)", "valence_spin_splitting_meV": 0, "valence_spin_splitting_coefficient_α_eV_Å": 0, "conduction_spin_splitting_meV": 0, "conduction_spin_splitting_coefficient_α_eV_Å": 0}, "structure": {"cell": {"a": 7.391, "b": 8.18, "c": 10.537, "alpha": 91.5, "beta": 72.72, "gamma": 73.56}, "sites": [["C", "2i", 0.0226, 0.0814, 0.2192], ["C", "2i", 0.0347, 0.9397, 0.3076], ["C", "2i", 0.1138, 0.7577, 0.728], ["C", "2i", 0.1, 0.7597, 0.2329], ["C", "2i", 0.1404, 0.6174, 0.8031], ["C", "2i", 0.1583, 0.0384, 0.0879], ["C", "2i", 0.2389, 0.7255, 0.5931], ["C", "2i", 0.2256, 0.3277, 0.4347], ["C", "2i", 0.2859, 0.8716, 0.0374], ["C", "2i", 0.2925, 0.7234, 0.116], ["C", "2i", 0.3328, 0.0496, 0.8767], ["C", "2i", 0.3806, 0.2023, 0.322], ["C", "2i", 0.3968, 0.8769, 0.904], ["C", "2i", 0.41, 0.0977, 0.7507], ["C", "2i", 0.4496, 0.0295, 0.3456], ["C", "2i", 0.4577, 0.2487, 0.197], ["H", "2i", -0.0177, 0.7442, 0.1957], ["H", "2i", 0.1093, 0.0369, 0.6153], ["H", "2i", 0.0932, 0.2859, 0.4716], ["H", "2i", 0.1188, 0.6668, 0.3039], ["H", "2i", 0.1412, 0.9475, 0.3594], ["H", "2i", 0.1276, 0.2733, 0.9959], ["H", "2i", 0.1811, 0.4551, 0.4043], ["H", "2i", 0.2817, 0.3389, 0.5187], ["H", "2i", 0.3153, 0.6077, 0.0511], ["H", "2i", 0.3647, 0.2288, 0.7291], ["H", "2i", 0.388, -0.0051, 0.4442], ["H", "2i", 0.4206, 0.6987, 0.1532], ["H", "2i", 0.4083, 0.3808, 0.1772], ["N", "2i", 0.1628, 0.5033, 0.866], ["N", "2i", 0.1904, 0.145, 0.9887], ["N", "2i", 0.338, 0.6974, 0.4817]], "relaxed_in": "r²SCAN+rVV10", "starting_structure": "a measured one from the Crystallography Open Database"}, "ground_state": {"method": "r²SCAN+rVV10", "program": "dft", "energy_above_hull_meV_per_atom": 202, "magnetic_order": "none"}, "notes_on_the_results": {"notes": ["Without the coupling, neither edge is a threefold level that lies clear of the other bands, so no split-off energy is given.", "The remaining notes are on the crystal's structure and ground state.", "Its volume ends 8% smaller than in the measured structure from which it began. The calculation leaves out thermal and zero-point expansion."]}, "run_times": {"this_property": ["r²SCAN single point, 2 runs (64 atoms): 8 s (18 k-points) and 17 s (75 k-points) on 16 vCPUs (AMD EPYC).", "r²SCAN single point with band energies, 2 runs (64 atoms, 18 k-points): 23 s (bands at 86 k-points) and 34 s (bands at 60 k-points) on 16 vCPUs.", "r²SCAN+SOC single point with band energies (64 atoms, 18 k-points, with a search for the band edges over many further k-points): 25 s on 16 vCPUs (AMD EPYC).", "Together these used 29 vCPU-minutes."]}}